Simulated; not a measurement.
{"formula": "KHC3O2", "space_group": "P2_1/c", "property": "orbital make-up of the electronic states", "method": {"name": "r²SCAN, with Löwdin's projections of the states", "program": "our DFT code", "known_error": "In our tests on 61 crystals, our DFT code and VASP agreed within 0.05 eV on a centre and 1 point on a share nine times in ten, but another choice of orbitals often changes a share by 10 to 60% of itself, and typically moves a centre by 0.1 eV, or by 0.3 for an early metal's d and 0.7 for a metal's p."}, "notes": ["Our DFT code projects the states on free atoms' orbitals, made orthogonal by Löwdin's method, and our own script averages over energy, so counts and shares are approximate.", "A shell's centre is the mean energy of the middle 80% of its filled states, over all its element's atoms, and its marks are the means around their 10% and 90% points. Its count includes its share of the bonds, so a formally empty shell has one too.", "What a shell has below the lowest energy that is counted, as in the 2s bands of N, O and F, is left out, so its count can be short.", "Energies are from the valence-band top, and states are counted down to −12 eV, or −17 for K 3p. A shell may have gaps between its marks, so its centre is a mean and needn't be a level. Weight in a distant band can pull a mark far out, and the centre too.", "The shares of the highest filled and the lowest empty state are means over any states that are degenerate with them. Those within 0.3 eV can differ, since a flatter band nearby can outweigh that state.", "The rest of the states lies in shells that aren't named, such as most elements' outer s, or in no orbital, as between the atoms. Most metals' empty p shells aren't projected on, so their neighbours' counts and shares take in part of that weight.", "The remaining notes are on the crystal's structure and ground state.", "The gap in r²SCAN is typically 20 to 30% too narrow, by our tests."], "structure": {"cell": {"a": 3.93, "b": 11.183, "c": 8.36, "beta": 103.4}, "sites": [["K", "4e", 0.2435, 0.1642, 0.46], ["H", "4e", 0.3204, 0.6546, 0.6852], ["C", "4e", 0.3001, 0.6055, 0.4348], ["C", "4e", 0.4025, 0.5894, 0.6053], ["C", "4e", 0.4057, 0.5103, 0.3226], ["O", "4e", 0.1316, 0.6951, 0.367], ["O", "4e", 0.3172, 0.5278, 0.17]], "relaxed_in": "r²SCAN", "starting_structure": "a measured one from the Crystallography Open Database"}, "values": {"filled_shells": {"K 3p": {"electrons_per_atom": 6.0, "centre_eV": -12.17, "lower_mark_eV": -12.3, "upper_mark_eV": -12.0}, "H 1s": {"electrons_per_atom": 0.7, "centre_eV": -5.9, "lower_mark_eV": -9.7, "upper_mark_eV": -3.4}, "C 2p": {"electrons_per_atom": 2.5, "centre_eV": -5.3, "lower_mark_eV": -9.9, "upper_mark_eV": -0.5}, "O 2p": {"electrons_per_atom": 4.7, "centre_eV": -3.38, "lower_mark_eV": -6.7, "upper_mark_eV": -0.6}}, "shares_within_0.3_eV_of_the_valence_band_top_percent": {"C 2p": 64, "O 2p": 35, "the rest": 1}, "shares_within_0.3_eV_of_the_conduction_band_bottom_percent": {"C 2p": 52, "O 2p": 44, "the rest": 3}, "shares_of_the_highest_filled_state_percent": {"C 2p": 65, "O 2p": 34, "the rest": 1}, "shares_of_the_lowest_empty_state_percent": {"C 2p": 55, "O 2p": 42, "the rest": 3}}, "ground_state": {"method": "r²SCAN", "program": "our DFT code", "energy_above_hull_meV_per_atom": 223, "magnetic_order": "none"}, "notes_on_the_results": {"notes": ["The highest energy at which K 3p holds most of the states is −12.02 eV, and the next band begins 0.35 eV above that."]}, "run_times": {"this_property": ["Our DFT code, r²SCAN single point with density of states (28 atoms, 63 k-points, 525-point k-mesh for the density of states): 35 s on 16 vCPUs (AMD EPYC)."]}}